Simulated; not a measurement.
{"formula": "Hf2Be2Tl", "space_group": "Cmmm", "property": "orbital make-up of the electronic states", "method": {"name": "r²SCAN, with Löwdin's projections of the states", "program": "our DFT code", "known_error": "In our tests on 61 crystals, our DFT code and VASP agreed within 0.05 eV on a centre and 1 point on a share nine times in ten, but another choice of orbitals often changes a share by 10 to 60% of itself, and typically moves a centre by 0.1 eV, or by 0.3 for an early metal's d and 0.7 for a metal's p."}, "notes": ["Our DFT code projects the states on free atoms' orbitals, made orthogonal by Löwdin's method, and our own script averages over energy, so counts and shares are approximate.", "A shell's centre is the mean energy of the middle 80% of its filled states, over all its element's atoms, and its marks are the means around their 10% and 90% points. Its count includes its share of the bonds, so a formally empty shell has one too.", "Energies are from the Fermi level, and states are counted down to −17 eV. A shell may have gaps between its marks, so its centre is a mean and needn't be a level. Weight in a distant band can pull a mark far out, and the centre too.", "Densities of states are of both spins, and are converged to about 5%, except beside narrow peaks and in dips. Those at the Fermi level are averaged over about 0.1 eV, so beside a steep edge they take in its tail.", "The rest of the states lies in shells that aren't named, such as most elements' outer s, or in no orbital, as between the atoms. Most metals' empty p shells aren't projected on, so their neighbours' counts and shares take in part of that weight.", "These states are calculated without spin–orbit coupling, which would split Hf 5d and Tl 6p."], "values": {"filled_shells": {"Hf 5d": {"electrons_per_atom": 2.9, "centre_eV": -1.81, "lower_mark_eV": -5.3, "upper_mark_eV": -0.4}, "Tl 6s": {"electrons_per_atom": 1.1, "centre_eV": -7.36, "lower_mark_eV": -9.3, "upper_mark_eV": -3.7}, "Tl 6p": {"electrons_per_atom": 2.2, "centre_eV": -2.63, "lower_mark_eV": -6.7, "upper_mark_eV": -0.7}}, "states_at_the_fermi_level_per_eV_per_atom": 0.42, "mean_states_per_eV_per_atom_in_ranges_from_the_fermi_level": {"−1.5 to 0 eV": 0.71, "−0.3 to 0 eV": 0.4, "0 to 0.3 eV": 0.38, "0 to 1.5 eV": 0.37}, "shares_at_the_fermi_level_percent": {"Hf 5d": 65, "Tl 6p": 12, "the rest": 22}, "states_at_the_fermi_level_per_eV_per_atom_of_its_element": {"Hf 5d": 0.68, "Tl 6s": 0.006, "Tl 6p": 0.25}}, "structure": {"cell": {"a": 3.519, "b": 12.419, "c": 3.764}, "sites": [["Hf", "4i", 0, 0.1466, 0], ["Be", "4j", 0, 0.2953, 0.5], ["Tl", "2c", 0.5, 0, 0.5]], "relaxed_in": "r²SCAN", "starting_structure": "a calculated one from the Alexandria database"}, "ground_state": {"method": "r²SCAN", "program": "our DFT code", "energy_above_hull_meV_per_atom": 0, "magnetic_order": "none"}, "notes_on_the_results": {"notes": ["Within 1.5 eV of the Fermi level the density of states, per eV and atom and averaged over about 0.1 eV, is highest (1.05) at −1.00 eV. It stays above half of that from −1.88 to −0.43 eV, which reaches beyond those 1.5 eV. Within 1.5 eV of the Fermi level it is lowest (0.29) at +0.95 eV."]}, "run_times": {"this_property": ["Our DFT code, r²SCAN single point with density of states (5 atoms, 1,210 k-points, 6,498-point k-mesh for the density of states): 31 s on 16 vCPUs (Intel Xeon)."]}}